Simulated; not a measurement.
{"property": "capture of carriers at a defect's level", "host": "diamond", "formula": "C", "space_group": "Fd-3m", "defect": "O on a site of C next to Sn on a site of C", "symbol": "O_C–Sn_C", "level": "(+1/0)", "series": ["Capture at the levels of O_C–Sn_C in diamond", "Capture at the (+1/0) level of O_C in diamond, alone and with a neighbouring defect", "Capture at the (+1/0) level of Sn_C in diamond, alone and with a neighbouring defect"], "method": "Every value is calculated by DFT, and not measured, in our plane-wave PAW DFT code. Each is under its method's name: the screened hybrid HSE06; DD-r²SCAN, which is r²SCAN with a share of 1/ε∞ = 0.173 of unscreened exact exchange; the middle-range hybrid HISS; or plain r²SCAN, whose gap is too narrow. The cell has 216 sites, on r²SCAN's lattice, with a shifted 2×2×2 k-mesh and smooth cutoffs centred on 510 eV (HSE06 and HISS) and 540 eV (DD-r²SCAN and r²SCAN). Each charge's start came from a search of many sites, shapes and spins in r²SCAN and HSE06, on an earlier build, or from further HSE06 relaxations that bettered it. HSE06 relaxed those starts. To find two states that a downhill path joins, one charge's structure is then given the other charge and relaxed. Each method relaxed both states at those spins, and followed each along the line through the minima, with closed shells kept unpolarised. Lower electronic states were searched for at both minima's structures, and not at the other points. The points take a looser SCF tolerance than the default, which moved a test's energy by under 0.2 meV. Where the carrier leaves its orbital on the defect, the difference of the two curves is extended as a straight line. Levels have Kumagai and Oba's correction (Phys. Rev. B 89, 195205), and count from that method's own band edges. Cross-sections follow Alkauskas, Yan and Van de Walle (Phys. Rev. B 90, 075202), on each method's anharmonic curves. All take HSE06's electron–phonon coupling with the bands within 26 meV of the edge, uncorrected for the cell's charge, and a point charge's Sommerfeld factor at HSE06's harmonic mean mass. That analysis is by our own code. There is no spin–orbit coupling, dispersion term, vibrational entropy or narrowing of the gap by vibrations.", "lab_check": {"result": "This kind missed most of the marks that were set before it was compared with measurements. Only its levels passed. The figures are HSE06's, mostly for Si, Ge and GaN, and no gate oxide or silicon nitride was checked.", "levels": "Passed in HSE06 and DD-r²SCAN, and missed in the other two. 55 of 57 were found, and missed by 0.13 eV on average (10% of the gap), and by up to 0.67. DD-r²SCAN's missed by 0.13, HISS's by 0.18 and r²SCAN's by 0.28. Differences within a host missed by 0.14 eV, which is 90% of their mean size, though those over 0.2 eV had the right sign in 93% of pairs. The only three in oxides (Ga₂O₃ and ZnO) were all about 0.4 eV too shallow (34 to 71% of their depth). HSE06's gaps of GaN and AlN are 8% too narrow, and the other hybrids' 5 to 16% too wide. Oxides' gaps may be further off.", "relaxation_energies": "Missed. 20 were too large by 0.17 eV on average (53% of the measured mean), as an offset and not a factor, and the other hybrids' were larger still. In GaN about 0.07 eV of that comes from how the measured ones are defined. Changes within a host were good to 28%, and those over 0.1 eV had the right sign in 96% of pairs. Ten phonon energies were 37% too low, largely as they leave out the ions beyond the cell.", "light": "Missed. All 16 energies were too low, by 0.45 eV on average (17%; DD-r²SCAN's missed by 12% and HISS's by 11%) and by up to 1.3 in ZnO, though changes over 0.2 eV within a host all had the right sign. Ten widths in GaN were within 11% on average, but their order was unreliable.", "cross_sections": "Missed badly. 30 of 44 got a value. The 16 that release under three times their relaxation energy were off by a median factor of 10, and by up to 10⁵. The other 14 were off by a median factor of about 6,000, and by up to 10¹⁰ or more, nearly all too low, as were all 7 at attractive centres.", "barriers": "Missed. The cross-sections' own had a value for only 11, which missed by 0.02 eV on average, or as much as their size. Of the 16 classical barriers on the curves, 8 were under 0.1 eV, and the rest were 0.12 to 2.3 eV. So a high barrier or a small cross-section here doesn't show that the real capture is slow."}, "known_error": "A random sample, of 69 levels of 25 defects, was repeated in HSE06 in a cell about twice as large, at one k-point. In gaps over 2 eV the levels moved by 0.3% of the gap on average, the relaxation energies by 1.5% of their mean and the barriers by 5% of theirs. In narrower gaps those were 1.3%, 7% and 27%, the last mostly in a few cases. Cross-sections typically moved under twofold, but at worst by over 10⁵ (in Ge). By the later, fuller set of those repeats, about one in nine distances between the minima, and one in seven Huang–Rhys factors, moved by 10% or more. Searching 26 crossings in all coordinates changed their barriers by about 20% of their mean, and lowered 5 by over 0.1 eV. In a small cell, VASP's HSE06 repeated 172 sums of the two relaxation energies to 0.3% of their mean in the wider gaps, and to 0.5% in the narrower. In one more it ended in another electronic state, and was 55% higher. A barrier that rests on an extended curve is rough. Searching 61 defects again, with three times the random moves, found a lower state at 7 of their 183 stable charges (4%).", "definitions": "Q is the mass-weighted distance along the straight line from the higher charge's minimum (x = 0) to the lower's (x = 1). A charge's relaxation energy is its energy at the other's structure above its own minimum. Its phonon energy is from the cell's curvature along Q about that minimum, and its Huang–Rhys factor counts the phonons in its relaxation. A barrier on the curves is the least classical energy at which the two states meet, with the carrier at its band's edge. Tunnelling or a crossing off the line can make a real activation energy far lower, and a repulsive centre's field adds to it. Marcus's is (released − λ)²/4λ, for the mean relaxation energy λ, where the two are within twofold. A capture is inverted if it releases more than the final charge's relaxation energy. Light's energies are vertical ones, between the level and that band's edge. They're given where they lie in the gap and both charges keep the carrier on the defect, and don't show that it glows. A width is at half height, for a Gaussian. It takes one vibration along the line for all those in the cell, and so is narrower than they would give wherever soft and stiff ones both take part. A cross-section is for direct capture by many phonons alone, into one final structure, and is the coefficient over √(3kT/m), with the density-of-states mass. It leaves out capture through excited or hydrogen-like states, other vibrations, Auger capture and light, so a real one can be far larger. The carrier is taken to be in its band, though many oxides trap holes by themselves. A host's atom between the sites, with an empty site beside it, has sometimes just swung aside by about 1 Å, with its bonds whole. A small v is a vacancy.", "notes_with_values_in_HSE06_unless_they_name_another_method": ["Some of these results are doubtful; see the notes after them."], "band_gap_eV": {"HSE06": 5.3, "DD-r²SCAN": 5.59, "HISS": 6.02, "r²SCAN": 4.36}, "level_above_valence_band_eV": {"HSE06": 1.58, "DD-r²SCAN": 1.77, "HISS": 1.99, "r²SCAN": 1.14}, "distance_between_the_minima_u½Å": {"HSE06": 2.68, "DD-r²SCAN": 2.73, "HISS": 2.83, "r²SCAN": 2.62}, "longest_move_of_an_atom_Å": {"HSE06": 0.22, "DD-r²SCAN": 0.22, "HISS": 0.23, "r²SCAN": 0.22}, "states": [{"charge": 1, "net_spin_μB": 1, "structure_in_HSE06": "One O lies 0.51 Å from a 4-fold site of C, with 2 C at 1.45 Å and 1 Sn at 1.88 Å. One Sn lies on a 4-fold site of C, with 1 O at 1.88 Å and 5 C at 1.88 to 2.58 Å. Those two atoms are 1.88 Å apart.", "relaxation_energy_eV": {"HSE06": 0.73, "DD-r²SCAN": 0.79, "HISS": 0.92, "r²SCAN": 0.63}, "phonon_energy_meV": {"HSE06": 30, "DD-r²SCAN": 31, "HISS": 31, "r²SCAN": 29}, "Huang_Rhys_factor": {"HSE06": 24.0, "DD-r²SCAN": 26.0, "HISS": 29.0, "r²SCAN": 21.0}}, {"charge": 0, "net_spin_μB": 0, "structure_in_HSE06": "One O lies 0.71 Å from a 4-fold site of C, with 2 C at 1.39 Å and 1 Sn at 1.88 Å. One Sn lies 0.34 Å from a 4-fold site of C, with 1 O at 1.88 Å and 6 C at 1.90 to 2.49 Å. Those two atoms are 1.88 Å apart.", "relaxation_energy_eV": {"HSE06": 0.78, "DD-r²SCAN": 0.83, "HISS": 0.92, "r²SCAN": 0.7}, "phonon_energy_meV": {"HSE06": 36, "DD-r²SCAN": 37, "HISS": 37, "r²SCAN": 36}, "Huang_Rhys_factor": {"HSE06": 21.0, "DD-r²SCAN": 23.0, "HISS": 25.0, "r²SCAN": 20.0}}], "electron_capture": {"reaction": "O_C–Sn_C(+1) + e⁻ → O_C–Sn_C(0)", "centre": "attractive", "energy_released_eV": {"HSE06": 3.72, "DD-r²SCAN": 3.82, "HISS": 4.03, "r²SCAN": 3.22}, "barrier_on_the_curves_eV": {"HSE06": "not found, as the level stops moving", "DD-r²SCAN": "not found, as the level stops moving", "HISS": "over 2.5", "r²SCAN": "not found, as the level stops moving"}, "Marcus's_barrier_eV": {"HSE06": "over 2.5", "DD-r²SCAN": "over 2.5", "HISS": "over 2.5", "r²SCAN": 2.43}, "emitted_light_eV": {"HSE06": 2.94, "DD-r²SCAN": 2.99, "HISS": 3.11, "r²SCAN": 2.51}, "its_width_at_0_K_eV": {"HSE06": 0.3, "DD-r²SCAN": 0.31, "HISS": 0.34, "r²SCAN": 0.27}, "absorbed_light_that_frees_the_carrier_eV": {"HSE06": 4.45, "DD-r²SCAN": 4.61, "HISS": 4.95, "r²SCAN": 3.85}, "doubts_on_the_cross_section": "An attractive centre often captures much faster through its hydrogen-like states.", "direct_multiphonon_cross_section_at_300_K_cm²": {"HISS": "under 1e-24"}, "in_HSE06": {"coupling_eV_per_u½Å": 0.032, "coupling_taken_at": "O_C–Sn_C(0)", "Sommerfeld_factor_at_300_K": 17.0}}, "hole_capture": {"reaction": "O_C–Sn_C(0) + h⁺ → O_C–Sn_C(+1)", "centre": "neutral", "energy_released_eV": {"HSE06": 1.58, "DD-r²SCAN": 1.77, "HISS": 1.99, "r²SCAN": 1.14}, "barrier_rests_on_an_extended_curve_in": "HSE06, DD-r²SCAN and HISS", "barrier_on_the_curves_eV": {"HSE06": "0.4 to over 2.5, by where the extension begins", "DD-r²SCAN": "0.5 to over 2.5, by where the extension begins", "HISS": "0.5 to over 2.5, by where the extension begins", "r²SCAN": "not found, as the level stops moving"}, "Marcus's_barrier_eV": {"HSE06": 0.23, "DD-r²SCAN": 0.29, "HISS": 0.31, "r²SCAN": 0.08}, "emitted_light_eV": {"HSE06": 0.85, "DD-r²SCAN": 0.98, "HISS": 1.07, "r²SCAN": 0.51}, "its_width_at_0_K_eV": {"HSE06": 0.28, "DD-r²SCAN": 0.3, "HISS": 0.34, "r²SCAN": 0.24}, "absorbed_light_that_frees_the_carrier_eV": {"HSE06": 2.35, "DD-r²SCAN": 2.6, "HISS": 2.91, "r²SCAN": 1.85}, "no_cross_section": "The curves give none."}, "agreement_between_methods": {"the_level_lies": {"in the gap's lower half": "HSE06, DD-r²SCAN, HISS and r²SCAN"}, "the_electron's_capture_is": {"inverted": "HSE06, DD-r²SCAN, HISS and r²SCAN"}, "the_hole's_capture_is": {"inverted": "HSE06, DD-r²SCAN, HISS and r²SCAN"}, "range_of_λ_among_the_hybrids_as_percent_of_its_mean": 20}, "atoms_in_HSE06": {"orbital_that_takes_the_carrier": "By Löwdin's projections at x = 0.5 and one k-point, which can make like atoms differ, it has 51% on C6 (mostly p), 8% on O1 (mostly p) and 7% on Sn1 (mostly p), and 5% on the half of the atoms that is furthest from the defect.", "bonds_and_near_distances_that_change_most_Å_from_+1_to_0": ["C6–Sn1 2.606 → 2.239", "C5–Sn1 1.920 → 2.012", "C7–Sn1 2.578 → 2.494", "C8–Sn1 2.577 → 2.494", "C2–O1 1.447 → 1.391", "C1–O1 1.447 → 1.391"], "columns": "atom | place at x = 0, in Å from the defect's middle | move to x = 1, in Å | moments at x = 0 and 1, in μB", "nearest_atoms": ["O1 | 0.45 -0.69 0.45 | -0.05 -0.20 -0.05 | 0.09 0.00", "Sn1 | -0.45 0.69 -0.45 | 0.15 0.01 0.15 | 0.04 0.00", "C1 | -0.58 -1.26 1.29 | -0.01 -0.06 -0.01 | 0.01 0.00", "C2 | 1.29 -1.26 -0.58 | -0.01 -0.06 -0.01 | 0.01 0.00", "C3 | -1.60 1.77 0.58 | -0.01 0.01 -0.02 | 0.01 0.00", "C4 | 0.58 1.77 -1.60 | -0.02 0.01 -0.01 | 0.01 0.00", "C5 | -1.57 -0.39 -1.57 | 0.06 0.04 0.06 | 0.00 0.00", "C6 | 1.39 0.91 1.39 | -0.11 0.00 -0.11 | 0.49 0.00", "C7 | 1.33 2.56 -0.56 | 0.00 0.01 -0.02 | 0.01 0.00", "C8 | -0.56 2.56 1.33 | -0.02 0.01 0.00 | 0.01 0.00"]}, "curves_in_HSE06": {"columns": "x | Q in u½Å | the cell's energy in eV above its own minimum, of O_C–Sn_C(+1) | of O_C–Sn_C(0). Brackets mark a point that the curve leaves out, as one charge's electrons are changing their state there or before it, and a dash one that wasn't obtained.", "points": ["-1.72 | -4.61 | 2.620 | 4.292", "-1.29 | -3.46 | 1.418 | 3.066", "-0.86 | -2.32 | 0.612 | 2.136", "-0.43 | -1.14 | 0.145 | 1.385", "0.00 | 0.00 | 0.000 | 0.777", "0.25 | 0.67 | 0.049 | 0.476", "0.50 | 1.34 | 0.193 | 0.232", "0.75 | 2.01 | 0.425 | 0.063", "1.00 | 2.68 | 0.729 | 0.000", "1.38 | 3.70 | (1.266) | 0.187", "1.66 | 4.46 | (1.801) | 0.641", "1.94 | 5.20 | – | 1.445", "2.20 | 5.90 | – | 2.653"]}, "host_crystal": {"primitive_cell_Å": ["0.0000 1.7799 -1.7799", "-1.7799 -1.7799 0.0000", "0.0000 1.7799 1.7799"], "supercell_matrix": [[-3, 0, 3], [-3, 0, -3], [-3, -6, -3]], "nearest_image_Å": 10.7, "means_over_directions_in_r²SCAN": {"optical_permittivity": 5.78, "static_permittivity": 5.78}, "masses_of_one_band_and_valley_in_HSE06": {"electron": {"density_of_states": 0.48, "harmonic_mean": 0.37}, "hole": {"density_of_states": 0.61, "harmonic_mean": 0.33}}}, "notes_on_the_results": {"notes_with_values_in_HSE06_unless_they_name_another_method": ["In HSE06, DD-r²SCAN and r²SCAN the level stops moving along the line before it reaches the conduction band. An excited state, which an extended curve may follow, or other motions could still take it there, so this doesn't show that electrons are captured slowly.", "In HSE06, DD-r²SCAN and HISS the range of the hole's barrier includes an extension from a point at which two orbitals seem to mix, which tends to be too high.", "In r²SCAN the level stops moving along the line before it reaches the valence band. An excited state, which an extended curve may follow, or other motions could still take it there, so this doesn't show that holes are captured slowly.", "In r²SCAN the carrier moves to other atoms on the way to the valence band, and the curves follow it. Its first orbital might still reach the band."]}, "run_times": ["HSE06 relaxation and search for lower electronic states in our DFT code, 3 runs (216 atoms): 29 to 41 s each on one H100.", "HSE06 in our DFT code: both charges' relaxations, the points of both curves, and the searches for lower electronic states (216 atoms): 226 s on one H100.", "HSE06 relaxation of the perfect supercell, and band edges in the primitive cell, in our DFT code (216 atoms): 13 s on one H100.", "HSE06 electron–phonon couplings with the band edges in our DFT code (216 atoms): 160 s on one H100.", "DD-r²SCAN in our DFT code: both charges' relaxations, the points of both curves, and the searches for lower electronic states (216 atoms): 267 s on one H100.", "DD-r²SCAN relaxation of the perfect supercell, and band edges in the primitive cell, in our DFT code (216 atoms): 15 s on one H100.", "HISS in our DFT code: both charges' relaxations, the points of both curves, and the searches for lower electronic states (216 atoms): 271 s on one H100.", "HISS relaxation of the perfect supercell, and band edges in the primitive cell, in our DFT code (216 atoms): 24 s on one H100.", "r²SCAN in our DFT code: both charges' relaxations, the points of both curves, and the searches for lower electronic states (216 atoms): 1,317 s on 32 vCPUs (Intel Xeon 6975P-C).", "r²SCAN relaxation of the perfect supercell, and band edges in the primitive cell, in our DFT code (216 atoms): 38 s on 32 vCPUs (Intel Xeon)."]}